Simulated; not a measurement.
{"formula": "Co3Ir2", "space_group": "P2/c", "property": "Mössbauer parameters", "of": {"nucleus": "193Ir"}, "method": {"name": "r²SCAN", "program": "dft", "known_error": "These runs use the DFT code's usual PAW data, as the ground state did."}, "notes": ["The hyperfine field rests on the calculated magnetic order, leaves out its orbital and dipolar parts, which can be as large, and isn't given as a value. It has hardly been tested at this nucleus, and may be several times off.", "Spin–orbit coupling is left out, which can move the gradients at and beside Ir. In our tests it moved some heavy elements' by next to nothing, and Bi's in Bi₂Se₃ by over half.", "The gradients are those of the magnetic state, whose order, uneven filling of the orbitals or slight distortion can give a site a gradient or an asymmetry that the structure's symmetry forbids.", "The remaining notes are on the crystal's structure and ground state.", "r²SCAN puts the magnetic metals Cr, Fe and Co too low in energy beside many of their compounds, so one that has been made can seem unstable, most of all where that element is among its competing phases.", "r²SCAN can give a metal moments that are too large, or that the real one lacks, and can choose the wrong order."], "structure": {"cell": {"a": 11.41, "b": 4.479, "c": 4.933, "beta": 96.78}, "sites": [["Co", "2e", 0, 0.0824, 0.25], ["Co", "2f", 0.5, 0.589, 0.25], ["Co", "4g", 0.0856, 0.4083, 0.9189], ["Co", "4g", 0.409, 0.086, 0.3668], ["Ir", "4g", 0.1962, 0.0958, 0.5763], ["Ir", "4g", 0.3099, 0.4073, 0.9742]], "relaxed_in": "r²SCAN", "starting_structure": "a calculated one from the Alexandria database"}, "values": {"sites": {"Ir1": {"isomer_shift_mm_per_s": 0.55, "quadrupole_splitting_mm_per_s": -1.12, "Vzz_1e21_V_per_m2": -6.67, "asymmetry": 0.74, "Vzz_axis": "at 56° to its shortest bond (to Co)", "contact_hyperfine_field_T": null}, "Ir2": {"isomer_shift_mm_per_s": 0.82, "quadrupole_splitting_mm_per_s": -0.89, "Vzz_1e21_V_per_m2": -5.44, "asymmetry": 0.63, "Vzz_axis": "at 47° to its shortest bond (to Co)", "contact_hyperfine_field_T": null}}, "mean_isomer_shift_mm_per_s": 0.68}, "ground_state": {"method": "r²SCAN", "program": "dft", "energy_above_hull_meV_per_atom": 72, "magnetic_order": "ferromagnetic"}, "notes_on_the_results": {"notes": ["The parameters are for atoms at rest. Velocities are for the γ ray of 73 keV. The splitting has the sign of eQVzz, for the ground level's tabulated quadrupole moment Q of +751 mb (Stone, IAEA, INDC(NDS)-0833, 2021). A site's number counts its element's sites in the structure's order.", "At Ir1 the calculation gives a contact hyperfine field of −67.7 T, counted as positive along the crystal's net spin moment.", "At Ir2 the calculation gives a contact hyperfine field of −72.6 T, counted as positive along the crystal's net spin moment.", "By Löwdin's projections in the DFT code, Ir1's d orbitals hold 7.99 electrons, and dxy + dx²−y² − (dxz + dyz)/2 − dz² is +0.13, with z along the axis of Vzz; Ir2's d orbitals hold 7.99 electrons, and dxy + dx²−y² − (dxz + dyz)/2 − dz² is +0.04, with z along the axis of Vzz. These counts move charge from anions to cations, so they compare only between sites with like neighbours, and to about 0.03 electron. A positive imbalance makes Vzz more positive, but uneven p orbitals, which aren't counted, often outweigh it.", "The isomer shift is against Ir metal, from the density at the nucleus by a straight line that is fitted to the measured shifts of 7 sites. So few sites make the known error itself unsure, and five of them are complex ions, which we calculated in salts of our own choice."]}, "run_times": {"this_property": ["r²SCAN single point with electric field gradients (20 atoms, 770 k-points, spin-polarised): 6.0 min on 16 vCPUs (Intel Xeon).", "r²SCAN single point with electric field gradients on a coarser k-mesh as a check (20 atoms, 384 k-points, spin-polarised): 5.5 min on 16 vCPUs (Intel Xeon).", "r²SCAN single point (20 atoms, 384 k-points, spin-polarised): 5.2 min on 16 vCPUs (Intel Xeon).", "Together these used 4.5 vCPU-hours."]}}